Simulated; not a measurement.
{"step": "SiHBr* → SiH* + Br*", "face": "tetragonal WSi₂(112)", "about": "Part of a network of reactions for the thermal atomic layer deposition of WSi2 on itself. The slab was cut from the crystal at rev-vdW-DF2's lattice (a = 3.226, c = 7.858 Å), and is 8.4 Å thick, with its lowest 57% of atoms held and Si outermost. In rev-vdW-DF2 it had the lowest surface energy of 19 endings of 9 low-index faces that aren't polar, each in its smallest cell, at chemical potentials midway between those of the film's equilibria with its two neighbouring solids. In rev-vdW-DF2's tests of this slab with Cl, CO and an adatom, a finer k-mesh than the energies' moved an energy of adsorption by up to 0.005 eV (0.3%), a wider cell (where the site was the same) by 0.04 eV (2.4%), and more held layers by 0.09 eV (5.5%), where the percentages are of those energies' mean size. Its outer atoms shift off their symmetric places, in patterns that lie within 0.02 eV a cell of one another. The film is taken to be this form of the crystal, though it may grow in another, or be amorphous.", "method": "Plane-wave PAW DFT in our DFT code. rev-vdW-DF2 made the structures and vibrations, from starts that learned potentials proposed, and r²SCAN+rVV10, optB88-vdW and RPBE are single points on those structures. optB88-vdW is close kin to rev-vdW-DF2, so their agreement shows little, and RPBE has no dispersion, so it binds large fragments too weakly. A star marks what is adsorbed. Each fragment is alone in its cell on a clean face, where a film that grows is crowded and rough. Energies are electronic, with no zero-point energy unless they say so. The slab is W24Si60, with its lowest 48 atoms held, in a cell of 1.24 nm² by 25 Å, with a dipole correction. Its k-mesh is 2×2 shifted for structures and 3×3 for energies, which are extrapolated from a Gaussian smearing of 0.2 eV. Each energy had a search for lower electronic states. rev-vdW-DF2's also tested for a magnet, and the other methods have spin only where it found one. Wavenumbers are with the slab held still, so by the reduced mass the stretch of a bond to one of its atoms is too low, by up to about half where that atom is much the lighter. Reactants and products are each at their lowest found, and apart, from runs that aren't among those timed here. Atoms count as bonded within 1.22 times the sum of their covalent radii plus 0.1 Å, and hollows of different stacking aren't told apart.", "search": "The learned potential PET-MAD began 18 scans and 40 guesses with the bonds half made, and refined the lowest, which it also tried at 24 other places. Another learned potential climbed from 32 copies of the lowest tops. DFT tried 2 of the lowest paths, and a lower one may exist. Moves between sites and conformers are taken to be faster than the step. One calculator jumped between all these structures, which is the likely cause of any warning on its trajectory's energy.", "known_errors": ["Against 15 barriers of small molecules on Ru, Rh, Ir and NiAl, derived from measurements (three are those of functionals that match molecular beams, one of them RPBE), the mean absolute error was 0.41 eV (46% of the mean size) in rev-vdW-DF2, 0.50 (55%) in r²SCAN+rVV10, 0.35 (39%) in optB88-vdW and 0.16 (18%) in RPBE. On average rev-vdW-DF2 put the 7 from the gas 0.56 eV (77%) too low, the 5 splittings on the surface 0.29 eV (31%) too low and the 3 recombinations 0.28 eV (22%) too high. In rev-vdW-DF2, 29 differences between them of over 0.2 eV (0.87 on average) were 58% off, and 86% had the right sign. So rev-vdW-DF2 missed our pass mark (0.2 eV and 25%, with differences under 50% off and 85% right in sign). RPBE met it. Trends between faces are barely tested. No measured case had a halogen, a precursor or a large ligand, or was on Mo or a silicide.", "A random 162 steps were searched again on PET-MAD alone, about three times as hard and from another seed. In rev-vdW-DF2 its top was over 0.1 eV lower (about 14% of a typical barrier) in 24, and that much higher in 11. Only 10 of the lower ones were converged saddles that lead to the products, and those were at most 0.5 eV lower.", "As a test of the program alone, VASP made r²SCAN+rVV10 single points on the same structures for 1099 steps of smaller fragments without spin. Its barriers differed from our DFT code's by a mean 0.004 eV (0.6% of their mean size), and by at most 0.03."], "outcome": "The top is a saddle that was converged on DFT's forces, with a negative curvature along its mode. DFT relaxations from its two sides gave the structures before and after it. Those could stop at 0.05 eV/Å, so either may be a shelf and no true minimum.", "top_above_the_reactants_eV": {"rev-vdW-DF2": 0.13, "r²SCAN+rVV10": 0.18, "optB88-vdW": 0.15, "RPBE": 0.15, "range": "0.05 eV, 33% of their mean size (0.05 eV without RPBE)"}, "reaction_energy_eV": {"rev-vdW-DF2": -0.33, "r²SCAN+rVV10": -0.38, "optB88-vdW": -0.32, "RPBE": -0.35, "range": "0.06 eV, 17% of their mean size (0.06 eV without RPBE)", "signs": "agree"}, "rates": {"about": "By transition-state theory, at kT/h over the highest in free energy of the top and the two sides, with no tunnelling, diffusion or count of equivalent paths. Where two fragments meet, a constant is per site, and is to be multiplied by both coverages. The adsorbate's atoms vibrate harmonically on a rigid slab, with imaginary modes and those under 50 cm⁻¹ raised to that, which understates the entropy of what is loosely bound.", "°C": [200, 300, 400], "forward": {"rev-vdW-DF2_zero_point_change_to_the_top_eV": -0.01, "rev-vdW-DF2_prefactor_over_the_top_at_300_°C_per_s": "1.7e+12", "log10_rate_constant_per_s": {"rev-vdW-DF2": [11.0, 11.2, 11.4], "r²SCAN+rVV10": [10.5, 10.8, 11.0], "optB88-vdW": [10.7, 11.0, 11.2], "RPBE": [10.7, 11.0, 11.2], "range": [0.5, 0.4, 0.4], "range_without_RPBE": [0.5, 0.4, 0.4]}}, "backward": {"rev-vdW-DF2_zero_point_change_to_the_top_eV": 0.0, "rev-vdW-DF2_prefactor_over_the_top_at_300_°C_per_s": "1.9e+12", "log10_rate_constant_per_s": {"rev-vdW-DF2": [7.4, 8.3, 8.9], "r²SCAN+rVV10": [6.3, 7.3, 8.1], "optB88-vdW": [7.2, 8.1, 8.7], "RPBE": [6.9, 7.8, 8.5], "range": [1.1, 1.0, 0.8], "range_without_RPBE": [1.1, 1.0, 0.8]}}}, "in_rev-vdW-DF2": {"apart": {"SiHBr*": "Si to 1 Si and 1 W", "Br*": "Br to 1 Si", "SiH*": "Si to 2 Si and 1 W"}, "along_the_path": {"before": {"eV_against_the_top_on_the_structures_mesh": -0.06, "parting_Si1–Br3_Å": 2.3, "bonded": "Si to 2 Si and 1 W"}, "top": {"eV_against_the_top_on_the_structures_mesh": 0.0, "parting_Si1–Br3_Å": 2.4, "bonded": "Si to 2 Si and 1 W"}, "after": {"eV_against_the_top_on_the_structures_mesh": -0.6, "parting_Si1–Br3_Å": 3.69, "bonded": "Si to 2 Si and 1 W; Br to 1 Si"}}, "at_the_top": {"bonds_to_the_slab_Å": {"Si1–Si(s)": [2.35, 2.72], "Si1–W(s)": [2.52]}, "own_bonds_Å": {"Si1–H2": 1.5, "Si1–Br3": 2.4}, "bader_charge_e": -0.19, "bader_charges_e": {"Si1": 1.01, "H2": -0.62, "Br3": -0.58}, "work_function_eV": {"clean": 4.63, "with_it": 4.74}, "d_band_centre_of_the_bonded_atoms_when_clean_eV": -0.31, "largest_move_of_a_slab_atom_Å": 0.37, "wavenumbers_cm-1": "30i 43 99 233 256 346 509 690 2089", "structure_Å": "Si1 0.00 0.00 1.26; H2 -0.87 0.85 2.14; Br3 -0.08 -2.02 2.55; W(s) -0.14 -0.57 -1.19; Si(s) -0.97 1.81 -0.53; Si(s) 1.95 0.83 0.24"}}, "doubts": ["Some of these results are doubtful; see the notes after them."], "notes_on_the_results": {"doubts": ["SiHBr* moves distant atoms of the slab by up to 0.46 Å, so its energy may include a change of the face itself."]}, "run_times": ["a search for a fragment's poses with the learned potential PET-MAD (87 atoms): 138 s on 16 vCPUs (AMD EPYC).", "a search for a step's saddles with the learned potential PET-MAD (87 atoms): 1,210 s on 16 vCPUs (Intel Xeon).", "rev-vdW-DF2 search for a saddle and its ends in our DFT code, with the learned potential PET-MAD choosing the steps (87 atoms): 527 s on 16 vCPUs (Intel Xeon).", "rev-vdW-DF2 relaxation of a slab in our DFT code (84 atoms): 26 s on 16 vCPUs (AMD EPYC).", "rev-vdW-DF2 single point on a slab in our DFT code, with a search for lower electronic states, 3 runs (84 to 87 atoms): 16 to 420 s each on 16 vCPUs (AMD EPYC, Intel Xeon).", "r²SCAN+rVV10 single point on a slab in our DFT code, with a search for lower electronic states, 2 runs (84 to 87 atoms): 82 to 194 s each on 16 vCPUs (AMD EPYC, Intel Xeon).", "optB88-vdW single point on a slab in our DFT code, with a search for lower electronic states, 2 runs (84 to 87 atoms): 27 to 29 s each on 16 vCPUs (AMD EPYC).", "RPBE single point on a slab in our DFT code, with a search for lower electronic states, 2 runs (84 to 87 atoms): 19 to 25 s each on 16 vCPUs (AMD EPYC).", "searches for saddles and their ends with a learned potential, and not DFT (87 atoms): 6 s on one shared H100.", "rev-vdW-DF2 force constants of an adsorbate by finite differences in our DFT code (87 atoms): 266 s on 16 vCPUs (Intel Xeon)."]}